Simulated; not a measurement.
{"formula": "Am3SbO3", "space_group": "C2/m", "property": "electric field gradients and quadrupole couplings", "method": {"name": "r²SCAN", "program": "dft", "known_error": "In our tests on 74 crystals, none a known magnet or with a U, 83 quadrupole couplings lay typically 10% from the measured ones, but small ones can be far off, and in four salts with nearly degenerate d orbitals Fe's Mössbauer splittings were mostly 1.6 to 3 times too large."}, "notes": ["The gradients are for atoms at rest. Vzz is the tensor's principal value of largest size. A coupling is the size of eQVzz/h, for the isotope's tabulated quadrupole moment Q (Stone, IAEA, INDC(NDS)-0833, 2021). A site's number counts its element's sites in the structure's order.", "Spin–orbit coupling is left out, which can move the gradients at and beside Am and Sb. In our tests it moved some heavy elements' by next to nothing, and Bi's in Bi₂Se₃ by over half.", "The gradients are those of the magnetic state, whose order, uneven filling of the orbitals or slight distortion can give a site a gradient or an asymmetry that the structure's symmetry forbids. Where it makes a site's atoms differ, the largest is given. An NQR line leaves out the hyperfine field of that order, which would split it.", "The remaining notes are on the crystal's structure and ground state.", "Nearly all the compounds of Am from which the hull is built are copies of like elements' compounds, so a missing competing phase is likelier than usual.", "A partly filled 5f shell has several states in r²SCAN, and a calculation can end in one that is up to 0.1 eV per atom above the lowest, with another gap and another ranking of the magnetic orders. In our tests, r²SCAN's volumes for metals with moments on americium ran from 4 to 15% too large. In our tests against measurement, r²SCAN bound trivalent americium too weakly, by about 0.8 eV for each Am atom, and tetravalent by 0.4. So it can make americium divalent where it really isn't.", "The ground state's moments on americium are the spins alone, without the orbital moments that spin–orbit coupling brings. In trivalent americium, the usual kind, the orbital moment cancels the spin, so americium may really have no moment.", "DFT can miss strong correlation in the 5f bands of americium, so the real states at the Fermi level may be quite different.", "Without a U, r²SCAN can turn an insulating oxide or halide with moments into a metal.", "r²SCAN can give a metal moments that are too large, or that the real one lacks, and can choose the wrong order."], "caution": "Some of these results are doubtful; see the notes after them.", "structure": {"cell": {"a": 13.753, "b": 3.867, "c": 12.179, "beta": 119.07}, "sites": [["Am", "4i", 0.1196, 0, 0.4396], ["Am", "4i", 0.1277, 0, 0.8999], ["Am", "4i", 0.343, 0, 0.7946], ["Sb", "4i", 0.383, 0, 0.3246], ["O", "4i", 0.0622, 0, 0.1987], ["O", "4i", 0.3076, 0, 0.5944], ["O", "4i", 0.3293, 0, 0.9794]], "relaxed_in": "r²SCAN", "starting_structure": "a guess, made by putting other elements into another crystal's structure, with its cell estimated from like compounds, by learned potentials and a fit to DFT's volumes"}, "values": {"sites": {"Am1": {"Vzz_1e21_V_per_m2": null}, "Am2": {"Vzz_1e21_V_per_m2": null}, "Am3": {"Vzz_1e21_V_per_m2": null}, "Sb": {"Vzz_1e21_V_per_m2": 19.9, "asymmetry": 0.36, "Vzz_axis": "along b", "isotope": "121Sb", "quadrupole_coupling_size_MHz": 261, "highest_NQR_line_MHz": 76.3}, "O1": {"Vzz_1e21_V_per_m2": 1.63, "asymmetry": 0.07, "isotope": "17O", "quadrupole_coupling_size_MHz": 1.01, "highest_NQR_line_MHz": 0.303}, "O2": {"Vzz_1e21_V_per_m2": 0.71, "asymmetry": 0.06, "isotope": "17O", "quadrupole_coupling_size_MHz": 0.442, "highest_NQR_line_MHz": 0.132}, "O3": {"Vzz_1e21_V_per_m2": 1.32, "asymmetry": 0.18, "isotope": "17O", "quadrupole_coupling_size_MHz": 0.819, "highest_NQR_line_MHz": 0.244}}}, "ground_state": {"method": "r²SCAN", "program": "dft", "energy_above_hull_meV_per_atom": 0, "magnetic_order": "ferromagnetic"}, "notes_on_the_results": {"notes": ["In 10²¹ V/m², Vzz comes out as +26.2 (asymmetry 0.69) at Am1, +39.3 (asymmetry 0.35) at Am2 and +49.0 (asymmetry 0.63) at Am3. That isn't given as a value, since the f shell may be partly filled, and this calculation can't be relied on for which of its orbitals are filled.", "By Löwdin's projections, Sb's p orbital along the axis of Vzz holds 1.05 electrons, and the two across it 1.23 each on average. These counts move charge from anions to cations, so they compare only between sites with like neighbours, and to about 0.03 electron. In our tests an imbalance of under 0.2 electron followed the gradient poorly.", "At O1, O2 and O3, a coarser mesh of k-points may change the gradient by up to a quarter, or by 0.04 × 10²¹ V/m² where it is small."]}, "run_times": {"this_property": ["r²SCAN single point with electric field gradients, 2 runs (14 atoms, spin-polarised): 75 s (400 k-points) and 3.0 min (735 k-points) on 16 vCPUs.", "r²SCAN single point (14 atoms, 384 k-points, spin-polarised): 58 s on 16 vCPUs (AMD EPYC).", "Together these used 83 vCPU-minutes."]}}